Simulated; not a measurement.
{"formula": "CaMgSi2P4", "space_group": "I-4", "property": "lattice thermal conductivity", "of": {"temperature_K": 300}, "method": {"name": "harmonic phonons by finite displacements in r²SCAN", "program": "Our DFT code for the forces and phonopy 4.13 for the interpolation, with our own scripts for the force constants and sums", "known_error": "In our tests of r²SCAN, 11 of 136 crystals with a measured structure had an imaginary mode, and in 7 crystals whose lowest mode was at 20i to 73i cm⁻¹, VASP's lay within 9 cm⁻¹ of it."}, "notes": ["Wavevectors q are in the reciprocal axes of the conventional cell.", "The remaining notes are on the crystal's structure and ground state.", "The gap in r²SCAN is typically 20 to 30% too narrow, by our tests."], "values": {"conductivity_W_per_m_K": null}, "structure": {"cell": {"a": 6.256, "c": 8.685}, "sites": [["Ca", "2a", 0, 0, 0], ["Mg", "2c", 0, 0.5, 0.25], ["Si", "2b", 0, 0, 0.5], ["Si", "2d", 0, 0.5, 0.75], ["P", "8g", 0.187, 0.2361, 0.6356]], "relaxed_in": "r²SCAN", "starting_structure": "a calculated one from the Open Quantum Materials Database"}, "ground_state": {"method": "r²SCAN", "program": "our DFT code", "energy_above_hull_meV_per_atom": 65, "magnetic_order": "none"}, "notes_on_the_results": {"notes": ["No conductivity was calculated, since the Boltzmann equation needs every phonon to be real.", "There are imaginary modes at 2 of the 4 wavevectors that were calculated. The lowest calculated mode is 51i cm⁻¹ at q = (1/2, 0, 1/2). It has 61% of its kinetic energy on Ca and 31% on P. Ca moves furthest. So the crystal would distort at 0 K, unless zero-point motion prevents it. Heat can make such a structure stable, which harmonic phonons can't show. The interpolation between the waves goes down to 64i cm⁻¹, which may be its own error."]}, "run_times": {"this_property": ["Our DFT code, r²SCAN single point, 15 runs (8 atoms, 128 k-points): 17 to 32 s each on 4 vCPUs (Intel Xeon), summing to 6.8 min.", "Our DFT code, r²SCAN single point, 44 runs (16 atoms, 64 k-points): 5 to 27 s each on 16 vCPUs, summing to 10 min.", "Our DFT code, r²SCAN DFPT permittivity and Born charges with their ground state (8 atoms, 108 k-points, further k-points of its own for the field's response): 8 s on 16 vCPUs (AMD EPYC).", "phonopy, phonon spectrum and thermal properties from given force constants (8 atoms): 3 s on 4 vCPUs (Intel Xeon).", "phonopy, phonon density of states from given force constants (8 atoms): 3 s on 4 vCPUs (Intel Xeon).", "Together these used 3.2 vCPU-hours."]}}